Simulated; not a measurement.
{"formula": "Ca3BiTe4", "space_group": "I4/mmm", "property": "orbital make-up of the electronic states", "method": {"name": "r²SCAN+rVV10, with Löwdin's projections of the states", "program": "our DFT code", "known_error": "In our tests on 61 crystals, our DFT code and VASP agreed within 0.05 eV on a centre and 1 point on a share nine times in ten, but another choice of orbitals often changes a share by 10 to 60% of itself, and typically moves a centre by 0.1 eV, or by 0.3 for an early metal's d and 0.7 for a metal's p."}, "notes": ["Our DFT code projects the states on free atoms' orbitals, made orthogonal by Löwdin's method, and our own script averages over energy, so counts and shares are approximate.", "A shell's centre is the mean energy of the middle 80% of its filled states, over all its element's atoms, and its marks are the means around their 10% and 90% points. Its count includes its share of the bonds, so a formally empty shell has one too.", "Energies are from the Fermi level, and states are counted down to −17 eV. A shell may have gaps between its marks, so its centre is a mean and needn't be a level. Weight in a distant band can pull a mark far out, and the centre too.", "Densities of states are of both spins, and are converged to about 5%, except beside narrow peaks and in dips. Those at the Fermi level are averaged over about 0.1 eV, so beside a steep edge they take in its tail.", "The rest of the states lies in shells that aren't named, such as most elements' outer s, or in no orbital, as between the atoms. Most metals' empty p shells aren't projected on, so their neighbours' counts and shares take in part of that weight.", "The empty d shell of Ca is projected on for the shares, and not for the counts.", "The d shell of Ca is wide enough to take in part of the neighbours' states, so its weight at the Fermi level can be too high.", "These states are calculated without spin–orbit coupling, which would split Bi 6p and Te 5p."], "structure": {"cell": {"a": 6.434, "c": 12.635}, "sites": [["Ca", "2a", 0, 0, 0], ["Ca", "4d", 0, 0.5, 0.25], ["Bi", "2b", 0, 0, 0.5], ["Te", "4c", 0, 0.5, 0], ["Te", "4e", 0, 0, 0.251]], "relaxed_in": "r²SCAN+rVV10", "starting_structure": "a calculated one from the Alexandria database"}, "values": {"filled_shells": {"Bi 6s": {"electrons_per_atom": 2.0, "centre_eV": -11.69, "lower_mark_eV": -13.4, "upper_mark_eV": -6.4}, "Bi 6p": {"electrons_per_atom": 2.9, "centre_eV": null, "lower_mark_eV": null, "upper_mark_eV": -0.4}, "Te 5s": {"electrons_per_atom": 1.8, "centre_eV": -12.05, "lower_mark_eV": -12.9, "upper_mark_eV": -10.5}, "Te 5p": {"electrons_per_atom": 5.1, "centre_eV": -3.59, "lower_mark_eV": -5.1, "upper_mark_eV": -2.6}}, "states_at_the_fermi_level_per_eV_per_atom": 0.097, "mean_states_per_eV_per_atom_in_ranges_from_the_fermi_level": {"−1.5 to 0 eV": 0.083, "−0.3 to 0 eV": 0.11, "0 to 0.3 eV": 0.11, "0 to 1.5 eV": 0.49}, "shares_at_the_fermi_level_percent": {"Bi 6p": 66, "Te 5p": 22, "Te 5s": 4, "Ca 3d": 2, "Bi 6s": 1, "the rest": 5}, "states_at_the_fermi_level_per_eV_per_atom_of_its_element": {"Ca 3d": 0.006, "Bi 6s": 0.009, "Bi 6p": 0.51, "Te 5s": 0.008, "Te 5p": 0.043}}, "ground_state": {"method": "r²SCAN+rVV10", "program": "our DFT code", "energy_above_hull_meV_per_atom": 84, "magnetic_order": "none"}, "notes_on_the_results": {"notes": ["Part of Bi 6p lies far down, among the s bands, which pull its lower mark down to −8.8 eV, and can pull its centre too, which comes out at −3.81 eV, so neither is given as a value.", "Within 1.5 eV of the Fermi level the density of states, per eV and atom and averaged over about 0.1 eV, is highest (0.83) at +0.70 eV. Unaveraged, it is under 0.002, as in a gap or a very light band, from about −2.11 to −1.01 eV."]}, "run_times": {"this_property": ["Our DFT code, r²SCAN+rVV10 single point with density of states, 2 runs (8 atoms, 6×6×6 k-mesh, 12×12×12 k-mesh for the density of states): 14 to 30 s each on 16 vCPUs.", "Of these, the runs added for the analysis of the shells (methods run: r²SCAN+rVV10) used 3.7 vCPU-minutes.", "Of these, the runs added for the analysis of the Fermi level (methods run: r²SCAN+rVV10) used 8.0 vCPU-minutes.", "A calculation may also rest on runs that weren't added for it."]}}